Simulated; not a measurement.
{"series": "Selective deposition: a molecule's loss from a layer of each inhibitor on bare C54-TiSi₂(001), by H₂O [water]", "what_changes": "the inhibitor", "about": "These values are gathered from the members' own records, and the series may have further members that aren't given here. A pair of members is compared in the methods that have both. The methods disagree on it if two put it in opposite orders, each by more than any stated margin, and it's otherwise too close to tell if one is within that margin. Signs are counted likewise. A percentage is null where the mean size is within the margin. Agreement between methods doesn't show that they're right.", "quantities": [{"quantity": "the energy of the fastest reaction's top, from the reactants, in eV", "methods_and_checks": ["Each member is the first loss from one small, full layer, of a molecule from its better-held half (or of the nearest pairs, for a disulfide). A molecule's going back as it came is left out of the losses by heat. Which sorts were searched depends on what lies near those molecules, such as a proton of the face's, so a difference between members may be their packings' doing. A lower path, or another reaction altogether, may exist. Plane-wave PAW DFT on slabs in the DFT code. Learned potentials proposed the structures, r²SCAN+rVV10 converged them, and any other method is a single point on those. Energies have no zero-point terms. The fastest of the searched reactions is taken for each member, by transition-state theory at 250 °C and 10 Pa, so its sort can change along the series. No rate can exceed the gas's collisions with a site. A star marks what is bound to the surface, and an amorphous face is one small patch, whose sites may not be typical. A product can fall back until its by-product leaves, or until a further step uses it up, which is assumed to take a second. An H atom that splits off an arriving molecule on a metal is assumed not to return. This method's transition states missed our check against measurements: r²SCAN+rVV10 put 18 of 19, mostly of small molecules on silicon and metals, lower against the gas than experiments do, and was off by 0.38 eV on average (76% of their mean size, or 3.7 decades in a rate at 250 °C), and rev-vdW-DF2 by 0.30 eV (59%). A second check judged r²SCAN+rVV10's mean errors by pass marks that we fixed beforehand. Its measurements are mostly of small molecules, and its desorptions mostly of weakly bound ones, near 200 K. The 55 free-energy barriers to desorption from metals were 22% off, mostly too high, which passes, but is no better than guessing one value for all (rev-vdW-DF2 was 30% off, mostly too low, and misses). Without Au and Ag r²SCAN+rVV10's error is 32%, which would miss. The 31 on bare oxides and graphite were 18% off, which passes (rev-vdW-DF2 was 29% off, and misses). The 20 prefactors of desorption were 1.5 decades off, mostly too high, which only just passes, but is no better than guessing one value for all. The 16 free-energy barriers to a first reaction on metals were 26% off, mostly too low, which misses (rev-vdW-DF2 was 26% off, mostly too low, and misses). The 14 free-energy barriers to a layer's decomposition on metals were 51% off, mostly too high, which misses, and is no better than guessing one value for all (rev-vdW-DF2 was 50% off, and misses). The worst was four times too high, in a perfect layer that left its fragments no free site, and 3 more layers gave no value. The 10 chances that a precursor reacts at a collision were 4.2 decades off, too high in 8, which misses, and is no better than guessing one value for all (rev-vdW-DF2 was 4.0 decades off, too high in 8, and misses). About half of those references are our estimates from the dose that saturates a face, whereas the calculation is for its best site. The 12 chances that H₂ or CH₄ reacts at a collision with a metal were 1.6 decades off, too high in 12, which passes (rev-vdW-DF2 was 1.0 decades off, too high in 10, and passes). The 43 full layers' densities were 27% off, which misses. On metals the outcome was right for 42 of 43 molecules that react on heating, and 18 of 27 that leave whole, which misses. Another 5 of its slowest cases hadn't ended. No rate was checked for a precursor of Mo, Ru or Hf, on a native oxide, or for any precursor on a layer. These are calculated steps on ideal slabs, and no forecast of whether or where a film grows, even where the methods agree. A rule that we built on such steps called 22 of 50 published cases of selective deposition rightly (44%), where always saying “no selectivity” gets 25."], "members": [{"member": "AcOH [acetic acid]", "note": "C₂H₃O₂* + H₂O → AcOH + OH*. In r²SCAN+rVV10 its products lie 1.18 eV above that top, which can matter more to its rate. The face has rearranged under the bound molecule, in that 1 of its Ti–H bonds parted. The binding includes that, and no barrier to it was searched for. The layer is crowded, in that its weakest molecule gains 0.3 eV less than a lone one in r²SCAN+rVV10. Any one molecule's loss can relieve that, so a fast loss may only thin the layer.", "r²SCAN+rVV10": -0.17, "rev-vdW-DF2": -0.1, "optB88-vdW": -0.15}, {"member": "BuSH [butanethiol]", "note": "C₄H₉S* + H₂O → BuSH + OH*. A stretch of its way has no located saddle, and a higher one may lie there. One of its bonds parts where no saddle was located, so its saddle is that of another stage. In r²SCAN+rVV10 its products lie 0.57 eV above that top, which can matter more to its rate. The layer is crowded, in that its weakest molecule gains 0.7 eV less than a lone one in r²SCAN+rVV10. Any one molecule's loss can relieve that, so a fast loss may only thin the layer.", "r²SCAN+rVV10": 0.23, "rev-vdW-DF2": 0.23}, {"member": "EtOH [ethanol]", "note": "C₂H₅O* + H₂O → EtOH + OH*. Bonds changed as its surface was relaxed, so that may differ from its description. Its saddle is very loose, or another motion's. Bonds other than its own changed too, and the energies include that. In r²SCAN+rVV10 its products lie 0.77 eV above that top, which can matter more to its rate. The layer is crowded, in that its weakest molecule gains 1.0 eV less than a lone one in r²SCAN+rVV10. Any one molecule's loss can relieve that, so a fast loss may only thin the layer.", "r²SCAN+rVV10": -0.3, "rev-vdW-DF2": -0.21, "optB88-vdW": -0.25}, {"member": "Hacac [acetylacetone (enol)]", "note": "C₅H₇O₂* + H₂O → Hacac + OH*. In r²SCAN+rVV10 its products lie 1.29 eV above that top, which can matter more to its rate. The face has rearranged under the bound molecule, in that 1 of its Ti–O bonds parted. The binding includes that, and no barrier to it was searched for. ", "r²SCAN+rVV10": 0.04, "rev-vdW-DF2": 0.1, "optB88-vdW": 0.09}, {"member": "Si(nPr)(OMe)₃ [trimethoxy(propyl)silane]", "note": "C₅H₁₃O₂Si* + H₂O → C₅H₁₄O₂Si + OH*. In r²SCAN+rVV10 its products lie 0.77 eV above that top, which can matter more to its rate. ", "r²SCAN+rVV10": -0.17, "rev-vdW-DF2": -0.17}, {"member": "SiMe₂(NMe₂)₂ [bis(dimethylamino)dimethylsilane]", "note": "C₄H₁₂NSi* + H₂O → C₄H₁₃NSi + OH*. ", "r²SCAN+rVV10": -0.14, "rev-vdW-DF2": -0.12, "optB88-vdW": -0.17}, {"member": "SiMe₃(NMe₂) [(dimethylamino)trimethylsilane]", "note": "C₅H₁₄NSi* + H₂O → SiMe₃(NMe₂) + OH*. ", "r²SCAN+rVV10": 0.06, "rev-vdW-DF2": 0.07, "optB88-vdW": 0.02}, {"member": "aniline", "note": "C₆H₆N* + H₂O → aniline + OH*. Another proposed path, which might be lower, came to nothing in DFT. A stretch of its way has no located saddle, and a higher one may lie there. Its saddle is very loose, or another motion's. In r²SCAN+rVV10 its products lie 0.73 eV above that top, which can matter more to its rate. The layer is crowded, in that its weakest molecule gains 0.7 eV less than a lone one in r²SCAN+rVV10. Any one molecule's loss can relieve that, so a fast loss may only thin the layer.", "r²SCAN+rVV10": 0.04, "rev-vdW-DF2": 0.09, "optB88-vdW": 0.08}, {"member": "butanal", "note": "C₄H₇O* + H₂O → butanal + OH*. One of its bonds parts where no saddle was located, so its saddle is that of another stage. In r²SCAN+rVV10 its products lie 0.72 eV above that top, which can matter more to its rate. The layer is crowded, in that its weakest molecule gains 0.9 eV less than a lone one in r²SCAN+rVV10. Any one molecule's loss can relieve that, so a fast loss may only thin the layer. ", "r²SCAN+rVV10": -0.36, "rev-vdW-DF2": -0.31, "optB88-vdW": -0.38}, {"member": "pyridine", "note": "C₅H₄N* + H₂O → pyridine + OH*. The layer is crowded, in that its weakest molecule gains 0.8 eV less than a lone one in r²SCAN+rVV10. Any one molecule's loss can relieve that, so a fast loss may only thin the layer. ", "r²SCAN+rVV10": 0.39, "rev-vdW-DF2": 0.34, "optB88-vdW": 0.34}]}, {"quantity": "the fastest reaction's barrier from the bound molecule, in eV", "methods_and_checks": ["Each member is the first loss from one small, full layer, of a molecule from its better-held half (or of the nearest pairs, for a disulfide). A molecule's going back as it came is left out of the losses by heat. Which sorts were searched depends on what lies near those molecules, such as a proton of the face's, so a difference between members may be their packings' doing. A lower path, or another reaction altogether, may exist. Plane-wave PAW DFT on slabs in the DFT code. Learned potentials proposed the structures, r²SCAN+rVV10 converged them, and any other method is a single point on those. Energies have no zero-point terms. The fastest of the searched reactions is taken for each member, by transition-state theory at 250 °C and 10 Pa, so its sort can change along the series. No rate can exceed the gas's collisions with a site. A star marks what is bound to the surface, and an amorphous face is one small patch, whose sites may not be typical. A product can fall back until its by-product leaves, or until a further step uses it up, which is assumed to take a second. An H atom that splits off an arriving molecule on a metal is assumed not to return. This method's transition states missed our check against measurements: r²SCAN+rVV10 put 18 of 19, mostly of small molecules on silicon and metals, lower against the gas than experiments do, and was off by 0.38 eV on average (76% of their mean size, or 3.7 decades in a rate at 250 °C), and rev-vdW-DF2 by 0.30 eV (59%). A second check judged r²SCAN+rVV10's mean errors by pass marks that we fixed beforehand. Its measurements are mostly of small molecules, and its desorptions mostly of weakly bound ones, near 200 K. The 55 free-energy barriers to desorption from metals were 22% off, mostly too high, which passes, but is no better than guessing one value for all (rev-vdW-DF2 was 30% off, mostly too low, and misses). Without Au and Ag r²SCAN+rVV10's error is 32%, which would miss. The 31 on bare oxides and graphite were 18% off, which passes (rev-vdW-DF2 was 29% off, and misses). The 20 prefactors of desorption were 1.5 decades off, mostly too high, which only just passes, but is no better than guessing one value for all. The 16 free-energy barriers to a first reaction on metals were 26% off, mostly too low, which misses (rev-vdW-DF2 was 26% off, mostly too low, and misses). The 14 free-energy barriers to a layer's decomposition on metals were 51% off, mostly too high, which misses, and is no better than guessing one value for all (rev-vdW-DF2 was 50% off, and misses). The worst was four times too high, in a perfect layer that left its fragments no free site, and 3 more layers gave no value. The 10 chances that a precursor reacts at a collision were 4.2 decades off, too high in 8, which misses, and is no better than guessing one value for all (rev-vdW-DF2 was 4.0 decades off, too high in 8, and misses). About half of those references are our estimates from the dose that saturates a face, whereas the calculation is for its best site. The 12 chances that H₂ or CH₄ reacts at a collision with a metal were 1.6 decades off, too high in 12, which passes (rev-vdW-DF2 was 1.0 decades off, too high in 10, and passes). The 43 full layers' densities were 27% off, which misses. On metals the outcome was right for 42 of 43 molecules that react on heating, and 18 of 27 that leave whole, which misses. Another 5 of its slowest cases hadn't ended. No rate was checked for a precursor of Mo, Ru or Hf, on a native oxide, or for any precursor on a layer. These are calculated steps on ideal slabs, and no forecast of whether or where a film grows, even where the methods agree. A rule that we built on such steps called 22 of 50 published cases of selective deposition rightly (44%), where always saying “no selectivity” gets 25."], "members": [{"member": "AcOH [acetic acid]", "note": "C₂H₃O₂* + H₂O → AcOH + OH*. In r²SCAN+rVV10 its products lie 1.18 eV above that top, which can matter more to its rate. The face has rearranged under the bound molecule, in that 1 of its Ti–H bonds parted. The binding includes that, and no barrier to it was searched for. The layer is crowded, in that its weakest molecule gains 0.3 eV less than a lone one in r²SCAN+rVV10. Any one molecule's loss can relieve that, so a fast loss may only thin the layer.", "r²SCAN+rVV10": 0.72, "rev-vdW-DF2": 0.68, "optB88-vdW": 0.7}, {"member": "BuSH [butanethiol]", "note": "C₄H₉S* + H₂O → BuSH + OH*. A stretch of its way has no located saddle, and a higher one may lie there. One of its bonds parts where no saddle was located, so its saddle is that of another stage. In r²SCAN+rVV10 its products lie 0.57 eV above that top, which can matter more to its rate. The layer is crowded, in that its weakest molecule gains 0.7 eV less than a lone one in r²SCAN+rVV10. Any one molecule's loss can relieve that, so a fast loss may only thin the layer.", "r²SCAN+rVV10": 0.47, "rev-vdW-DF2": 0.4, "optB88-vdW": 0.45}, {"member": "EtOH [ethanol]", "note": "C₂H₅O* + H₂O → EtOH + OH*. Bonds changed as its surface was relaxed, so that may differ from its description. Its saddle is very loose, or another motion's. Bonds other than its own changed too, and the energies include that. In r²SCAN+rVV10 its products lie 0.77 eV above that top, which can matter more to its rate. The layer is crowded, in that its weakest molecule gains 1.0 eV less than a lone one in r²SCAN+rVV10. Any one molecule's loss can relieve that, so a fast loss may only thin the layer.", "r²SCAN+rVV10": 0.17, "rev-vdW-DF2": 0.17, "optB88-vdW": 0.19}, {"member": "Hacac [acetylacetone (enol)]", "note": "C₅H₇O₂* + H₂O → Hacac + OH*. In r²SCAN+rVV10 its products lie 1.29 eV above that top, which can matter more to its rate. The face has rearranged under the bound molecule, in that 1 of its Ti–O bonds parted. The binding includes that, and no barrier to it was searched for. ", "r²SCAN+rVV10": 0.6, "rev-vdW-DF2": 0.55, "optB88-vdW": 0.54}, {"member": "Si(nPr)(OMe)₃ [trimethoxy(propyl)silane]", "note": "C₅H₁₃O₂Si* + H₂O → C₅H₁₄O₂Si + OH*. In r²SCAN+rVV10 its products lie 0.77 eV above that top, which can matter more to its rate. ", "r²SCAN+rVV10": 0.75, "rev-vdW-DF2": 0.64, "optB88-vdW": 0.64}, {"member": "SiMe₂(NMe₂)₂ [bis(dimethylamino)dimethylsilane]", "note": "C₄H₁₂NSi* + H₂O → C₄H₁₃NSi + OH*. ", "r²SCAN+rVV10": 0.65, "rev-vdW-DF2": 0.55, "optB88-vdW": 0.54}, {"member": "SiMe₃(NMe₂) [(dimethylamino)trimethylsilane]", "note": "C₅H₁₄NSi* + H₂O → SiMe₃(NMe₂) + OH*. ", "r²SCAN+rVV10": 0.92, "rev-vdW-DF2": 0.88, "optB88-vdW": 0.85}, {"member": "aniline", "note": "C₆H₆N* + H₂O → aniline + OH*. Another proposed path, which might be lower, came to nothing in DFT. A stretch of its way has no located saddle, and a higher one may lie there. Its saddle is very loose, or another motion's. In r²SCAN+rVV10 its products lie 0.73 eV above that top, which can matter more to its rate. The layer is crowded, in that its weakest molecule gains 0.7 eV less than a lone one in r²SCAN+rVV10. Any one molecule's loss can relieve that, so a fast loss may only thin the layer.", "r²SCAN+rVV10": 0.97, "rev-vdW-DF2": 0.83, "optB88-vdW": 0.89}, {"member": "butanal", "note": "C₄H₇O* + H₂O → butanal + OH*. One of its bonds parts where no saddle was located, so its saddle is that of another stage. In r²SCAN+rVV10 its products lie 0.72 eV above that top, which can matter more to its rate. The layer is crowded, in that its weakest molecule gains 0.9 eV less than a lone one in r²SCAN+rVV10. Any one molecule's loss can relieve that, so a fast loss may only thin the layer. ", "r²SCAN+rVV10": 0.16, "rev-vdW-DF2": 0.16, "optB88-vdW": 0.14}, {"member": "pyridine", "note": "C₅H₄N* + H₂O → pyridine + OH*. The layer is crowded, in that its weakest molecule gains 0.8 eV less than a lone one in r²SCAN+rVV10. Any one molecule's loss can relieve that, so a fast loss may only thin the layer. ", "r²SCAN+rVV10": 0.83, "rev-vdW-DF2": 0.74, "optB88-vdW": 0.74}]}, {"quantity": "the fastest reaction's effective free-energy barrier G at 250 °C and 10 Pa, in eV, such that its rate for a site is (kT/h) exp(−G/kT)", "methods_and_checks": ["Each member is the first loss from one small, full layer, of a molecule from its better-held half (or of the nearest pairs, for a disulfide). A molecule's going back as it came is left out of the losses by heat. Which sorts were searched depends on what lies near those molecules, such as a proton of the face's, so a difference between members may be their packings' doing. A lower path, or another reaction altogether, may exist. Plane-wave PAW DFT on slabs in the DFT code. Learned potentials proposed the structures, r²SCAN+rVV10 converged them, and any other method is a single point on those. Energies have no zero-point terms. The fastest of the searched reactions is taken for each member, by transition-state theory at 250 °C and 10 Pa, so its sort can change along the series. No rate can exceed the gas's collisions with a site. A star marks what is bound to the surface, and an amorphous face is one small patch, whose sites may not be typical. A product can fall back until its by-product leaves, or until a further step uses it up, which is assumed to take a second. An H atom that splits off an arriving molecule on a metal is assumed not to return. This method's transition states missed our check against measurements: r²SCAN+rVV10 put 18 of 19, mostly of small molecules on silicon and metals, lower against the gas than experiments do, and was off by 0.38 eV on average (76% of their mean size, or 3.7 decades in a rate at 250 °C), and rev-vdW-DF2 by 0.30 eV (59%). A second check judged r²SCAN+rVV10's mean errors by pass marks that we fixed beforehand. Its measurements are mostly of small molecules, and its desorptions mostly of weakly bound ones, near 200 K. The 55 free-energy barriers to desorption from metals were 22% off, mostly too high, which passes, but is no better than guessing one value for all (rev-vdW-DF2 was 30% off, mostly too low, and misses). Without Au and Ag r²SCAN+rVV10's error is 32%, which would miss. The 31 on bare oxides and graphite were 18% off, which passes (rev-vdW-DF2 was 29% off, and misses). The 20 prefactors of desorption were 1.5 decades off, mostly too high, which only just passes, but is no better than guessing one value for all. The 16 free-energy barriers to a first reaction on metals were 26% off, mostly too low, which misses (rev-vdW-DF2 was 26% off, mostly too low, and misses). The 14 free-energy barriers to a layer's decomposition on metals were 51% off, mostly too high, which misses, and is no better than guessing one value for all (rev-vdW-DF2 was 50% off, and misses). The worst was four times too high, in a perfect layer that left its fragments no free site, and 3 more layers gave no value. The 10 chances that a precursor reacts at a collision were 4.2 decades off, too high in 8, which misses, and is no better than guessing one value for all (rev-vdW-DF2 was 4.0 decades off, too high in 8, and misses). About half of those references are our estimates from the dose that saturates a face, whereas the calculation is for its best site. The 12 chances that H₂ or CH₄ reacts at a collision with a metal were 1.6 decades off, too high in 12, which passes (rev-vdW-DF2 was 1.0 decades off, too high in 10, and passes). The 43 full layers' densities were 27% off, which misses. On metals the outcome was right for 42 of 43 molecules that react on heating, and 18 of 27 that leave whole, which misses. Another 5 of its slowest cases hadn't ended. No rate was checked for a precursor of Mo, Ru or Hf, on a native oxide, or for any precursor on a layer. These are calculated steps on ideal slabs, and no forecast of whether or where a film grows, even where the methods agree. A rule that we built on such steps called 22 of 50 published cases of selective deposition rightly (44%), where always saying “no selectivity” gets 25."], "members": [{"member": "AcOH [acetic acid]", "note": "C₂H₃O₂* + H₂O → AcOH + OH*. In r²SCAN+rVV10 its products lie 1.18 eV above that top, which can matter more to its rate. In r²SCAN+rVV10 that rate is 10^-4.3 s⁻¹. The face has rearranged under the bound molecule, in that 1 of its Ti–H bonds parted. The binding includes that, and no barrier to it was searched for. The layer is crowded, in that its weakest molecule gains 0.3 eV less than a lone one in r²SCAN+rVV10. Any one molecule's loss can relieve that, so a fast loss may only thin the layer.", "r²SCAN+rVV10": 1.8, "rev-vdW-DF2": 1.8, "optB88-vdW": 1.87}, {"member": "BuSH [butanethiol]", "note": "C₄H₉S* + H₂O → BuSH + OH*. A stretch of its way has no located saddle, and a higher one may lie there. One of its bonds parts where no saddle was located, so its saddle is that of another stage. In r²SCAN+rVV10 its products lie 0.57 eV above that top, which can matter more to its rate. In r²SCAN+rVV10 that rate is 10^-1.2 s⁻¹. The layer is crowded, in that its weakest molecule gains 0.7 eV less than a lone one in r²SCAN+rVV10. Any one molecule's loss can relieve that, so a fast loss may only thin the layer.", "r²SCAN+rVV10": 1.47, "rev-vdW-DF2": 1.47, "optB88-vdW": 1.46}, {"member": "EtOH [ethanol]", "note": "C₂H₅O* + H₂O → EtOH + OH*. Bonds changed as its surface was relaxed, so that may differ from its description. Its saddle is very loose, or another motion's. Bonds other than its own changed too, and the energies include that. In r²SCAN+rVV10 its products lie 0.77 eV above that top, which can matter more to its rate. In r²SCAN+rVV10 that rate is 10^0.6 s⁻¹. The layer is crowded, in that its weakest molecule gains 1.0 eV less than a lone one in r²SCAN+rVV10. Any one molecule's loss can relieve that, so a fast loss may only thin the layer.", "r²SCAN+rVV10": 1.3, "rev-vdW-DF2": 1.33, "optB88-vdW": 1.48}, {"member": "Hacac [acetylacetone (enol)]", "note": "C₅H₇O₂* + H₂O → Hacac + OH*. In r²SCAN+rVV10 its products lie 1.29 eV above that top, which can matter more to its rate. In r²SCAN+rVV10 that rate is 10^-5.6 s⁻¹. The face has rearranged under the bound molecule, in that 1 of its Ti–O bonds parted. The binding includes that, and no barrier to it was searched for. ", "r²SCAN+rVV10": 1.94, "rev-vdW-DF2": 1.94, "optB88-vdW": 2.17}, {"member": "Si(nPr)(OMe)₃ [trimethoxy(propyl)silane]", "note": "C₅H₁₃O₂Si* + H₂O → C₅H₁₄O₂Si + OH*. In r²SCAN+rVV10 its products lie 0.77 eV above that top, which can matter more to its rate. In r²SCAN+rVV10 that rate is 10^3.2 s⁻¹. ", "r²SCAN+rVV10": 1.02, "rev-vdW-DF2": 1.02, "optB88-vdW": 0.98}, {"member": "SiMe₂(NMe₂)₂ [bis(dimethylamino)dimethylsilane]", "note": "C₄H₁₂NSi* + H₂O → C₄H₁₃NSi + OH*. In r²SCAN+rVV10 that rate is 10^3.4 s⁻¹. ", "r²SCAN+rVV10": 1.01, "rev-vdW-DF2": 1.02, "optB88-vdW": 0.98}, {"member": "SiMe₃(NMe₂) [(dimethylamino)trimethylsilane]", "note": "C₅H₁₄NSi* + H₂O → SiMe₃(NMe₂) + OH*. In r²SCAN+rVV10 that rate is 10^1.3 s⁻¹. ", "r²SCAN+rVV10": 1.22, "rev-vdW-DF2": 1.23, "optB88-vdW": 1.18}, {"member": "aniline", "note": "C₆H₆N* + H₂O → aniline + OH*. Another proposed path, which might be lower, came to nothing in DFT. A stretch of its way has no located saddle, and a higher one may lie there. Its saddle is very loose, or another motion's. In r²SCAN+rVV10 its products lie 0.73 eV above that top, which can matter more to its rate. In r²SCAN+rVV10 that rate is 10^-1.3 s⁻¹. The layer is crowded, in that its weakest molecule gains 0.7 eV less than a lone one in r²SCAN+rVV10. Any one molecule's loss can relieve that, so a fast loss may only thin the layer.", "r²SCAN+rVV10": 1.49, "optB88-vdW": 1.7}, {"member": "butanal", "note": "C₄H₇O* + H₂O → butanal + OH*. One of its bonds parts where no saddle was located, so its saddle is that of another stage. In r²SCAN+rVV10 its products lie 0.72 eV above that top, which can matter more to its rate. In r²SCAN+rVV10 that rate is 10^0.6 s⁻¹. The layer is crowded, in that its weakest molecule gains 0.9 eV less than a lone one in r²SCAN+rVV10. Any one molecule's loss can relieve that, so a fast loss may only thin the layer. ", "r²SCAN+rVV10": 1.29, "rev-vdW-DF2": 1.17, "optB88-vdW": 1.32}, {"member": "pyridine", "note": "C₅H₄N* + H₂O → pyridine + OH*. In r²SCAN+rVV10 that rate is 10^-1.5 s⁻¹. The layer is crowded, in that its weakest molecule gains 0.8 eV less than a lone one in r²SCAN+rVV10. Any one molecule's loss can relieve that, so a fast loss may only thin the layer. ", "r²SCAN+rVV10": 1.51, "rev-vdW-DF2": 1.46, "optB88-vdW": 1.46}]}]}